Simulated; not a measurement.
{"formula": "Pd8Se", "space_group": "P-62m", "property": "magnetic moments under pressure", "method": {"name": "r²SCAN, from cells of slightly less and more volume with the shape and atoms relaxed, at 0 K", "program": "dft", "known_error": "In our tests of r²SCAN on three strongly magnetic metals, the net moment's fall with pressure was within 12% of the measured one in two of them, but three times too small in YFe₂, and in 29 crystals whose d ln m/d ln V was 1 or more, another meta-GGA found no magnetic order in half, and typically differed by a factor of two in the rest."}, "caution": "Some of these results are doubtful; see the notes after them.", "structure": {"cell": {"a": 7.498, "c": 2.839}, "sites": [["Pd", "2c", "1/3", "2/3", 0], ["Pd", "3f", 0.2895, 0, 0], ["Pd", "3g", 0.6314, 0, 0.5], ["Se", "1b", 0, 0, 0.5]], "relaxed_in": "r²SCAN", "starting_structure": "a calculated one from the Open Quantum Materials Database"}, "values": {"log_moment_slope_with_log_volume": null, "hydrostatic_bulk_modulus_GPa": 161}, "ground_state": {"method": "r²SCAN", "program": "dft", "energy_above_hull_meV_per_atom": 122, "magnetic_order": "ferromagnetic"}, "notes_on_the_results": {"notes": ["With 2% less and more volume (steps of 0.02 in ln V), and the shape and atoms relaxed, in the same magnetic order, the pressure changes by +3.39 and −3.03 GPa, which is a bulk modulus of 161 GPa. Each 1% of volume changes a by 0.26% and c by 0.47%.", "The integral of the spin density's size, which is 0.14 μB per atom, changes by −1.97% when squeezed and by +0.84% when stretched. Those make no single slope, as where the spin state changes. The squeezed side alone gives a d ln m/d ln V of 0.98 and the stretched side 0.42, and neither counts as a result.", "Its elastic constants didn't settle whether the structure is mechanically stable, and these results are for it with its symmetry kept.", "The remaining notes are on the crystal's structure and ground state.", "DFT often gives a metal weak moments that the real one lacks, so this one's may not be real."]}, "run_times": {"this_property": ["r²SCAN relaxation in a fixed cell, 7 runs (9 atoms, 833 k-points, spin-polarised): from 22 s (3 steps) to 75 s (4 steps) on 16 vCPUs, summing to 5.6 min."]}}